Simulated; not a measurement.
{"material": "amorphous Si₄₂Al₃₉B₁₉ oxide", "family": "silicate glasses and oxynitrides", "design": {"base": "Si", "second": "Al", "second_percent": 39, "third": "B", "third_percent": 19, "fourth": null, "fourth_percent": 0, "nitrogen": 0}, "nominal_atomic_percent": {"Al": 14.39, "B": 7.01, "O": 63.1, "Si": 15.5}, "method": "One cell of this glass, which learned potentials quenched from the melt and DFT then relaxed. One cell's values scatter about the glass's. Springs kept the hot anions from pairing. So fast a quench leaves more disorder than a real glass has, and the composition may really crystallise or unmix. VASP then calculated the cells in r²SCAN+rVV10 at one k-point, without spin. A cell counts as relaxed if no force is over 0.15 eV/Å. A learned potential proposes how the ions follow a strain or a field, and directions in which it slides are pinned. That can leave one cell's modulus a fifth too high. The moduli are Voigt's averages, an upper bound. Neighbours are counted within 1.32 times the cation's usual distance to its three nearest anions, and their means are over the cations. The mean bond length averages each kind of bond's median. The formation energy is from the elements' crystals and molecules, whose runs had their own cutoff and k-meshes, with no correction. The electrons' responses are plain r²SCAN's. The spectrum is of independent electrons on a finer mesh, with the empty bands raised by HSE06's shift. Tauc's line is fitted where α is 30,000 to 200,000 per cm, and no gap is given where it ends well below the cells' lowest transitions. The index is at 633 nm, from ε∞ in a finite field, with that spectrum's dispersion.", "check_against_measurements": {"summary": "Against measurements on dense films and bulk glasses of oxides and oxynitrides, this method's mean error, and its root-mean-square error in a change, were: density 1% low and 5% (45 cases); Young's modulus 18% low and 21% (29 cases); index 1% high and 3% (34 cases); dielectric constant κ 3% low and 37% (76 cases); Tauc gap 13% low and 23% (31 cases, and 1 with no value). Over amorphous materials of all sorts, they were 1% high and 2% for 50 bond lengths, and 1% high and 13% for 53 coordination numbers. No formation energy or thermal conductivity was compared.", "properties": {"density": {"bar": "met", "least_change_taken_as_resolved": "12%"}, "Young's modulus": {"bar": "missed, with an error in a change of 21% (23% among films), against a bar of 11% and 64% for predicting no change", "least_change_taken_as_resolved": "26%"}, "refractive index": {"bar": "missed, with an error in a change of 4.1% among films, against a bar of 3.5% and 19% for predicting no change", "least_change_taken_as_resolved": "7%"}, "dielectric constant κ": {"bar": "missed, with an error in a change of 37% (45% among films), against a bar of 15% and 90% for predicting no change", "least_change_taken_as_resolved": "57%"}, "Tauc gap": {"bar": "missed, with an error in a change of 23%, against a bar of 9% and 39% for predicting no change", "least_change_taken_as_resolved": "26%"}, "mean bond length": {"bar": "missed, with an error in a change of 2.7% among films, against a bar of 2% and 22% for predicting no change", "least_change_taken_as_resolved": "4%"}, "mean coordination number": {"bar": "missed, with an error in a change of 13% (15% among films), against a bar of 10% and 69% for predicting no change", "least_change_taken_as_resolved": "17%"}}}, "atoms_in_the_cell": {"Al": 15, "B": 7, "O": 65, "Si": 16}, "density_g_per_cm3": 2.4, "youngs_modulus_gpa": 85.297, "mean_coordination": 4.0, "mean_bond_length_angstrom": 1.648, "formation_energy_ev_per_atom": -2.944, "static_dielectric_constant": 5.494, "refractive_index": 1.524, "tauc_gap_ev": 6.55, "bulk_modulus_gpa": 54.28, "shear_modulus_gpa": 34.447, "electronic_dielectric_constant": 2.295, "hse06_gap_between_levels_at_gamma_ev": 6.283, "failures": [], "structure_from_the_learned_potential": {"cubic_cell_side_angstrom": 11.131, "positions_angstrom": {"Al": [[9.539, 11.057, 3.087], [8.219, 8.877, 0.872], [1.719, 4.423, 3.033], [4.532, 8.066, 9.434], [7.25, 0.211, 1.304], [8.323, 2.812, 2.662], [6.16, 10.241, 6.974], [2.039, 7.139, 7.462], [1.173, 9.372, 5.989], [3.42, 0.433, 5.017], [0.105, 1.728, 1.894], [10.249, 8.008, 8.192], [4.176, 5.939, 1.256], [2.922, 9.217, 0.547], [11.078, 5.77, 10.634]], "B": [[1.568, 3.542, 9.701], [1.901, 1.229, 8.883], [1.903, 6.694, 1.258], [5.641, 10.291, 10.875], [1.046, 10.69, 3.636], [5.664, 2.12, 6.643], [2.85, 3.153, 5.174]], "O": [[1.4, 9.299, 10.86], [4.731, 10.342, 5.68], [4.674, 4.332, 0.795], [9.586, 5.444, 0.199], [0.51, 8.222, 7.143], [4.485, 9.331, 10.758], [0.712, 6.884, 0.696], [6.36, 6.011, 7.478], [10.419, 9.502, 9.226], [4.786, 5.947, 2.892], [8.22, 1.163, 0.292], [9.624, 1.65, 2.635], [2.104, 0.333, 3.915], [11.014, 7.247, 9.601], [9.13, 10.855, 4.718], [7.675, 11.058, 6.932], [8.55, 3.584, 4.168], [8.898, 3.255, 10.084], [7.407, 7.36, 0.749], [5.586, 5.122, 5.232], [1.124, 2.943, 2.491], [6.41, 7.689, 9.297], [8.333, 10.161, 2.147], [3.627, 2.102, 5.49], [10.828, 1.767, 0.206], [5.45, 0.066, 1.05], [6.959, 9.858, 0.076], [2.808, 8.244, 6.204], [10.336, 10.785, 6.984], [5.575, 3.352, 3.344], [4.955, 6.742, 10.935], [6.677, 8.577, 6.79], [3.66, 1.927, 1.143], [3.062, 10.484, 1.7], [3.082, 7.352, 8.814], [0.716, 4.565, 9.724], [0.677, 9.606, 4.38], [0.869, 5.362, 4.209], [0.186, 11.085, 2.609], [1.073, 0.156, 8.746], [1.377, 2.477, 8.839], [10.394, 4.322, 6.04], [9.614, 0.924, 9.182], [7.168, 5.252, 10.331], [4.605, 0.812, 3.416], [2.651, 3.545, 10.522], [7.067, 1.41, 2.816], [3.221, 0.904, 9.052], [3.278, 4.111, 4.156], [5.674, 11.11, 9.722], [4.598, 9.418, 7.989], [5.365, 1.092, 7.544], [7.911, 4.239, 6.532], [6.176, 1.739, 5.4], [1.648, 3.349, 5.71], [7.905, 3.818, 1.362], [9.246, 1.951, 6.176], [2.44, 10.623, 6.419], [2.342, 5.463, 1.722], [8.712, 7.357, 7.905], [2.968, 7.568, 1.238], [1.438, 5.68, 6.834], [9.887, 8.754, 0.472], [5.031, 2.499, 10.021], [5.585, 3.38, 7.131]], "Si": [[4.037, 3.106, 0.053], [0.769, 4.764, 5.703], [4.08, 0.549, 1.823], [6.391, 4.694, 6.565], [9.406, 1.789, 10.556], [7.119, 7.413, 7.763], [4.805, 1.18, 9.13], [10.638, 11.011, 8.579], [8.382, 4.427, 11.095], [5.86, 1.854, 3.812], [11.128, 8.59, 10.641], [9.061, 3.488, 5.674], [4.867, 4.712, 3.862], [9.018, 0.347, 6.173], [6.575, 6.689, 10.71], [3.674, 9.536, 6.676]]}}, "structure_relaxed_by_dft": {"cubic_cell_side_angstrom": 11.087, "positions_angstrom": {"Al": [[9.534, 11.006, 3.064], [8.197, 8.81, 0.898], [1.707, 4.402, 3.023], [4.501, 8.093, 9.346], [7.243, 0.191, 1.306], [8.295, 2.798, 2.65], [6.115, 10.239, 6.981], [2.087, 7.177, 7.361], [0.755, 9.759, 6.145], [3.41, 0.401, 5.02], [0.116, 1.717, 1.839], [10.246, 7.955, 8.152], [4.147, 5.938, 1.239], [2.921, 9.193, 0.534], [11.025, 5.688, 10.536]], "B": [[1.565, 3.479, 9.611], [1.926, 1.168, 8.836], [1.879, 6.686, 1.242], [5.642, 10.243, 10.843], [1.029, 10.702, 3.635], [5.63, 2.118, 6.613], [2.833, 3.127, 5.179]], "O": [[1.391, 9.259, 10.823], [4.712, 10.31, 5.652], [4.628, 4.329, 0.783], [9.559, 5.386, 0.202], [0.558, 8.29, 7.108], [4.474, 9.308, 10.716], [0.687, 6.894, 0.638], [6.317, 6.011, 7.455], [10.319, 9.433, 9.19], [4.742, 5.935, 2.876], [8.194, 1.126, 0.26], [9.599, 1.643, 2.596], [2.1, 0.372, 3.911], [10.972, 7.175, 9.548], [9.088, 10.856, 4.698], [7.688, 11.006, 6.959], [8.524, 3.561, 4.159], [8.831, 3.237, 10.008], [7.375, 7.299, 0.768], [5.553, 5.102, 5.211], [1.122, 2.926, 2.461], [6.391, 7.682, 9.262], [8.32, 10.103, 2.16], [3.604, 2.073, 5.511], [10.793, 1.763, 0.151], [5.449, 0.07, 1.055], [6.953, 9.791, 0.099], [3.1, 7.985, 6.153], [10.401, 10.749, 6.92], [5.56, 3.34, 3.322], [4.921, 6.728, 10.893], [6.663, 8.581, 6.769], [3.653, 1.916, 1.14], [3.057, 10.432, 1.711], [3.015, 7.38, 8.821], [0.7, 4.493, 9.633], [0.554, 9.708, 4.442], [0.857, 5.341, 4.191], [0.213, 11.05, 2.544], [1.088, 0.091, 8.729], [1.398, 2.414, 8.742], [10.335, 4.347, 6.039], [9.581, 0.93, 9.085], [7.132, 5.237, 10.26], [4.595, 0.807, 3.416], [2.625, 3.485, 10.459], [7.058, 1.394, 2.804], [3.239, 0.852, 9.025], [3.256, 4.072, 4.132], [5.705, 11.06, 9.687], [4.584, 9.42, 7.954], [5.374, 1.071, 7.511], [7.848, 4.203, 6.525], [6.178, 1.745, 5.382], [1.638, 3.36, 5.723], [7.85, 3.787, 1.344], [9.254, 1.964, 6.19], [2.406, 10.474, 6.388], [2.279, 5.448, 1.693], [8.701, 7.31, 7.852], [2.944, 7.55, 1.236], [1.384, 5.71, 6.839], [9.864, 8.681, 0.515], [5.026, 2.491, 9.975], [5.509, 3.374, 7.106]], "Si": [[4.018, 3.089, 0.044], [0.757, 4.781, 5.702], [4.075, 0.544, 1.829], [6.335, 4.686, 6.56], [9.358, 1.777, 10.475], [7.103, 7.406, 7.728], [4.819, 1.159, 9.096], [10.603, 10.92, 8.601], [8.324, 4.402, 11.034], [5.85, 1.844, 3.796], [0.053, 8.41, 10.71], [9.021, 3.496, 5.672], [4.833, 4.695, 3.842], [8.976, 0.38, 6.15], [6.532, 6.671, 10.662], [3.671, 9.391, 6.596]]}}, "run_times": ["melt and quench on the learned potential PET-MAD-S 1.6 (with VASP's single points, to correct its pressure), 6 runs (100 to 103 atoms): 8,913 to 9,529 s each on 4 vCPUs (AMD EPYC).", "r²SCAN+rVV10 relaxation in VASP, 6 runs (100 to 103 atoms): 268 to 798 s each on 16 vCPUs (AMD EPYC).", "r²SCAN response to a field in VASP, 4 runs (100 to 103 atoms): 903 to 1,424 s each on 16 vCPUs (AMD EPYC).", "r²SCAN+rVV10 force constants in VASP, 4 runs (100 to 103 atoms): 553 to 749 s each on 16 vCPUs (AMD EPYC).", "r²SCAN+rVV10 elastic constants in VASP, 6 runs (100 to 103 atoms): 1,011 to 1,334 s each on 16 vCPUs (AMD EPYC).", "HSE06 levels in VASP, 4 runs (100 to 103 atoms): 108 to 148 s each on 16 vCPUs (AMD EPYC).", "r²SCAN optical spectrum in VASP, 4 runs (100 to 103 atoms): 651 to 762 s each on 16 vCPUs (AMD EPYC).", "r²SCAN response to a field in VASP (again, by damped steps, as the Born charges had missed their sum rule), 2 runs (103 atoms): 1,903 to 2,141 s each on 16 vCPUs (AMD EPYC)."]}